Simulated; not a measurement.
{"formula": "CdSiAsP", "space_group": "Cc", "property": "point defect", "of": {"defect": "Li on Cd's site"}, "method": {"name": "DD-RSH-CAM supercell at one k-point, with the atoms held where r²SCAN left them after a search in PBEsol, and corrected for its size", "program": "VASP 6.6.1, with our DFT code for the band gap and the permittivities, and pydefect 0.10.1 for the correction", "known_error": "Four deep acceptors' levels were 0.4 to 1.2 eV deeper than measured."}, "notes": ["Charges from +3 to −1 were calculated, in a supercell of 48 atoms whose images lie 10.6 Å apart. There, at one mean-value k-point, away from Γ, VASP relaxed 16 defect structures with PBEsol, and then, with r²SCAN, the best at each charge that the defect held. A relaxation stops, often at its first step in the second functional, once it is predicted to gain under 4 meV more in the first or 8 meV in the second, and that gain is counted. One that runs out of steps may have up to 50 meV left. The size correction (after Kumagai and Oba) uses a static permittivity of 12.5 to 13.2 by axis.", "Only the nearest neighbours are listed, so longer bonds may be left out.", "A shallow level's depth isn't the hybrid's own, since the model takes its mass and permittivity from the study in r²SCAN.", "The remaining notes are on the crystal's structure and ground state.", "The gap in r²SCAN is typically 20 to 30% too narrow, by our tests."], "structure": {"cell": {"a": 8.217, "b": 8.213, "c": 6.694, "beta": 127.05}, "sites": [["Cd", "4a", 0, 0.1332, 0], ["Si", "4a", 0.0128, 0.38, 0.5], ["As", "4a", 0.1545, 0.1443, 0.7493], ["P", "4a", 0.1121, 0.3991, 0.251]], "relaxed_in": "r²SCAN", "starting_structure": "a calculated one from the Open Quantum Materials Database"}, "values": {"host_band_gap_eV": 1.84, "stable_charges": [0, -1], "transition_levels": [{"charges": "0/-1", "above_valence_band_eV": 0.02, "below_conduction_band_eV": 1.81, "kind": "shallow acceptor"}]}, "ground_state": {"method": "r²SCAN", "program": "our DFT code", "energy_above_hull_meV_per_atom": 3, "magnetic_order": "none"}, "notes_on_the_results": {"notes": ["VASP then ran DD-RSH-CAM on two of the defect's structures and on the perfect cell, with the atoms held. Those are the states that were stable in r²SCAN or might become so, and the hybrid hasn't tested any other charge. The valence-band top is the perfect cell's highest level, moved by r²SCAN's step from its k-point to the true top, and the gap of 1.8 eV is DD-RSH-CAM's by our DFT code. DD-RSH-CAM's share of exact exchange falls from 100% at short range to 10% at long range, which is the inverse of the crystal's electronic permittivity, and is half way between at 0.4 Å.", "As the Fermi level rises through the gap, the defect's charge goes from 0 to −1. (0/−1) is shallow: no deeper state of its hole was found, and a hydrogen-like model with a calculated band mass of 0.3 free-electron masses binds it by roughly 0.024 eV. No positive state was found to be stable in the gap.", "Counting from the valence-band top, the study from r²SCAN's energies, in HSE06's gap of 1.8 eV, has (0/−1) shallow, about 0.024 eV from the valence-band top by a hydrogen-like model.", "At a charge of −1, it has 2 P at 2.47 Å and 2 As at 2.54 Å, where Cd had 2 P at 2.57 Å and 2 As at 2.65 Å."]}, "run_times": {"this_property": ["Our DFT code, r²SCAN DFPT permittivity and Born charges with their ground state (8 atoms, 128 k-points, further k-points of its own for the field's response): 58 s on 16 vCPUs (AMD EPYC).", "Our DFT code, RPA@r²SCAN dielectric matrix at one q-point with its ground state (8 atoms, 4 k-points, 752 empty bands, 150 eV screening cutoff): 20 s on 16 vCPUs (AMD EPYC).", "Our DFT code, DD-RSH-CAM single point (8 atoms, 80 k-points): 1.7 min on 16 vCPUs (AMD EPYC).", "Our DFT code, DD-RSH-CAM's screened stand-in single point with band energies (8 atoms, 80 k-points, bands at 4 k-points): 1.7 min on 16 vCPUs (AMD EPYC).", "Our DFT code, r²SCAN single point (8 atoms, 60 k-points): 10 s on 4 vCPUs (AMD EPYC).", "Our DFT code, HSE06 single point with band energies (8 atoms, 80 k-points, bands at 4 k-points): 86 s on 16 vCPUs (AMD EPYC).", "Our DFT code, r²SCAN single point with band energies (8 atoms, 5×5×5 k-mesh, bands at 4 k-points): 13 s on 4 vCPUs (AMD EPYC).", "Our DFT code, r²SCAN DFPT Γ-point phonons, permittivity and Born charges with their ground state (8 atoms, 128 k-points, further k-points of its own for the field's response): 90 s on 16 vCPUs (AMD EPYC).", "pydefect, finite-size charge corrections, 19 runs: 2 to 3 s each on 4 vCPUs (AMD EPYC), summing to 40 s.", "Its runs, timed or not, include those on the perfect crystal, and the semilocal search for the defect's structures."]}}